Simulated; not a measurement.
{"formula": "SrLaNiRuO6", "space_group": "Pc", "property": "a calculation that gave no result", "of": {"calculation": "a switching path"}, "method": {"name": "a switching path, for the crystal as relaxed in r²SCAN+U (U = 2.4 eV on Ni)", "program": "The DFT code for the ground state"}, "notes": ["The remaining notes are on the crystal's structure and ground state.", "r²SCAN+U can choose the wrong magnetic order, or give one to a crystal that really has none."], "caution": "The crystal's structure or ground state is in some doubt; see the notes after the results.", "structure": {"cell": {"a": 5.558, "b": 5.57, "c": 9.639, "beta": 125.3}, "sites": [["Sr", "2a", 0, 0.2232, 0], ["La", "2a", 0.488, 0.2863, 0.4989], ["Ni", "2a", 0.2438, 0.2465, 0.7498], ["Ru", "2a", 0.7447, 0.2473, 0.2499], ["O", "2a", 0.0657, 0.044, 0.2889], ["O", "2a", 0.4433, 0.4654, 0.2195], ["O", "2a", 0.5051, 0.0336, 0.7123], ["O", "2a", 0.56, 0.2624, 0.0064], ["O", "2a", 0.9174, 0.2407, 0.494], ["O", "2a", 0.9932, 0.478, 0.7823]], "relaxed_in": "r²SCAN+U (U = 2.4 eV on Ni)", "starting_structure": "a calculated one from the Materials Project"}, "ground_state": {"method": "r²SCAN+U", "program": "dft", "energy_above_hull_meV_per_atom": 0, "magnetic_order": "antiferromagnetic"}, "notes_on_the_results": {"notes": ["The polarisation would be the change from a reference, a non-polar structure halfway to the reversed crystal, and each one that DFT was given couldn't be relaxed, or changed too far as it relaxed. The search found only far references, which take a large shear, or a shift of over 1.2 Å for some atom or 0.56 Å as a root mean square. A real crystal may well not switch by so long a route. Of six far references that were found, DFT was given only the nearest two.", "The remaining notes are on the crystal's structure and ground state.", "The crystal has moments on Ru, which has no U, and in our tests on such compounds the gap in r²SCAN+U was typically a third of HSE06's.", "The ground state leaves out spin–orbit coupling, which is strong on Ru, and can change or remove the moments, and with them the order and any gap."]}, "run_times": {"this_calculation": ["The learned potential PET-OMat, screening of polarisation-switching paths (40 atoms, 6 paths): 1.8 min on 4 vCPUs (AMD EPYC).", "r²SCAN+U relaxation, 5 runs (40 atoms, spin-polarised): from 2.2 min (72 k-points, 10 steps) to 7.0 min (140 k-points, 12 steps) on 16 vCPUs (AMD EPYC), summing to 20 min.", "r²SCAN+U single point, 2 runs (40 atoms, spin-polarised): 69 s (90 k-points) and 1.8 min (140 k-points) on 16 vCPUs (AMD EPYC).", "Together these used 6.1 vCPU-hours."]}}